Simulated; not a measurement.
{"formula": "OsOCl2", "space_group": "Immm", "property": "infrared spectrum", "method": {"name": "r²SCAN+rVV10, from the harmonic vibrations at Γ and the Born charges, with those charges from Berry phases, and with the electronic permittivity in HSE06", "program": "dft", "known_error": "In our tests of r²SCAN on 200 measured infrared and Raman lines of 41 crystals, half of the frequencies were within 1.6% and nine in ten within 7%, soft ones worst, but no intensity was compared with a measurement; none of those tests was on a magnet."}, "notes": ["In our tests HSE06's electronic permittivity was 5% below the measured one in MnO, and 7 to 25% below PBEsol+U's in four oxides.", "Only a few kinds of bond are examined in naming a mode's motion, so it may also stretch others.", "The magnetic order has less symmetry than the atoms, and the modes are averaged over its domains, so any splitting that it causes is left out.", "The lines are at their harmonic, transverse frequencies. Stability away from Γ wasn't calculated. Intensities are areas, averaged over directions and for a mole of the formula as it's written. A relative one has the largest as 100, and is null where symmetry forbids the line. Brackets give the direction of the field that is absorbed. Only the main shares of the kinetic energy are given.", "The values leave out spin–orbit coupling.", "The remaining notes are on the crystal's structure and ground state.", "Without a U, the gap in r²SCAN+rVV10 of a compound with moments on an open d shell can be several times too narrow.", "r²SCAN+rVV10 can choose the wrong magnetic order, or give one to a crystal that really has none."], "caution": "The crystal's structure or ground state is in some doubt; see the notes after the results.", "values": {"infrared_active_lines": 6, "strongest_line_cm-1": 815, "its_intensity_km_per_mol": 10170, "total_intensity_km_per_mol": 10516, "highest_polar_longitudinal_frequency_cm-1": 950, "lines": [{"frequency_cm-1": 145, "symmetry": "B3g", "relative_intensity": null, "raman_active": true, "kinetic_energy": "Cl 100%"}, {"frequency_cm-1": 186, "symmetry": "B2u (∥ b)", "relative_intensity": 0, "raman_active": false, "kinetic_energy": "Cl 74%, Os 24%"}, {"frequency_cm-1": 274, "symmetry": "B1u (∥ c)", "relative_intensity": 0, "raman_active": false, "kinetic_energy": "Cl 74%, Os 26%"}, {"frequency_cm-1": 282, "symmetry": "B3u (∥ a)", "relative_intensity": 2, "raman_active": false, "kinetic_energy": "Cl 72%, Os 28%"}, {"frequency_cm-1": 301, "symmetry": "B2g", "relative_intensity": null, "raman_active": true, "kinetic_energy": "Cl 100%"}, {"frequency_cm-1": 321, "symmetry": "Ag", "relative_intensity": null, "raman_active": true, "kinetic_energy": "Cl 100%"}, {"frequency_cm-1": 458, "symmetry": "B1u (∥ c)", "relative_intensity": 0, "raman_active": false, "kinetic_energy": "O 94%"}, {"frequency_cm-1": 463, "symmetry": "B3u (∥ a)", "relative_intensity": 0, "raman_active": false, "kinetic_energy": "O 94%"}, {"frequency_cm-1": 815, "symmetry": "B2u (∥ b)", "relative_intensity": 100, "raman_active": false, "kinetic_energy": "O 93%", "motion": "stretches Os–O"}]}, "structure": {"cell": {"a": 3.59, "b": 3.694, "c": 10.991}, "sites": [["Os", "2a", 0, 0, 0], ["O", "2d", 0.5, 0, 0.5], ["Cl", "4j", 0.5, 0, 0.1435]], "relaxed_in": "r²SCAN+rVV10", "starting_structure": "a calculated one from the Materials Project"}, "ground_state": {"method": "r²SCAN+rVV10", "program": "dft", "energy_above_hull_meV_per_atom": 0, "magnetic_order": "antiferromagnetic"}, "notes_on_the_results": {"notes": ["By symmetry, the optical modes are Ag + B2g + B3g, seen in Raman spectra alone; and 2B1u + 2B2u + 2B3u, seen in infrared spectra alone.", "The Born charges, as means over directions and each element's atoms, are 6.37 for Os, −4.49 for O and −0.94 for Cl. A line's dipole needn't follow from the mean Born charges, since their principal values run from 1.71 to 13.56 for Os, from −12.33 to −0.43 for O and from −1.55 to −0.61 for Cl.", "The remaining notes are on the crystal's structure and ground state.", "The ground state leaves out spin–orbit coupling, which is strong on Os, and can change or remove the moments, and with them the order and any gap.", "By the formula's charges, its Os has four 5d electrons, and in an octahedron spin–orbit coupling usually leaves such an ion with no moment (J = 0). So the real crystal may well have no moments on Os, and no order of them. In our tests K₂OsBr₆ and Ba₂YIrO₆ kept their moments even with the coupling, though both are really non-magnetic (Warzanowski et al., doi:10.1103/PhysRevB.108.125120, 2023; and Hammerath et al., arXiv:1707.06027, 2017)."]}, "run_times": {"this_property": ["r²SCAN+rVV10 finite-difference Γ-point phonons with their ground state (8 atoms, 288 k-points, spin-polarised): 1.7 min on 16 vCPUs (AMD EPYC).", "r²SCAN+rVV10 single point with Berry-phase polarisation, 8 runs (8 atoms, 7×7×7 k-mesh, spin-polarised): 7 to 21 s each on 16 vCPUs (AMD EPYC), summing to 2.3 min.", "HSE06 single point (8 atoms, 72 k-points, spin-polarised): 17 s on 16 vCPUs (AMD EPYC).", "HSE06 DFPT permittivity and Born charges with their ground state (8 atoms, 72 k-points, 768-point k-mesh for the field's response in a reduced basis, 1,600-point k-mesh for the sum of the electric susceptibility, 48-point k-mesh for the exact exchange in that response, spin-polarised): 3.0 h on 32 vCPUs (AMD EPYC).", "Together these used 98 vCPU-hours."]}}